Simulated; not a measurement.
{"formula": "Nb2PdSn", "space_group": "P2_1/m", "property": "Mössbauer parameters", "of": {"nucleus": "119Sn"}, "method": {"name": "r²SCAN", "program": "dft", "known_error": "In our tests its isomer shifts missed 27 measured ones by 0.12 mm/s on average, and its splittings were typically a quarter off, and too large for tin(II)."}, "notes": ["The parameters are for atoms at rest. Velocities are for the γ ray of 23.87 keV. The splitting has the sign of eQVzz, for the excited level's tabulated quadrupole moment Q of −132 mb (Stone, IAEA, INDC(NDS)-0833, 2021).", "The isomer shift is against CaSnO₃ or SnO₂, from the density at the nucleus by a straight line that is fitted to the measured shifts of 27 sites. How well it ranks similar crystals hasn't been tested.", "Spin–orbit coupling is left out, which can move the gradients at and beside Sn. In our tests it moved some heavy elements' by next to nothing, and Bi's in Bi₂Se₃ by over half."], "structure": {"cell": {"a": 4.462, "b": 3.46, "c": 9.507, "beta": 96.56}, "sites": [["Nb", "2e", 0.0288, 0.25, 0.1186], ["Nb", "2e", 0.4699, 0.25, 0.8759], ["Pd", "2e", 0.5964, 0.25, 0.364], ["Sn", "2e", 0.9007, 0.25, 0.6323]], "relaxed_in": "r²SCAN", "starting_structure": "a calculated one from the Alexandria database"}, "values": {"sites": {"Sn": {"isomer_shift_mm_per_s": 1.78, "quadrupole_splitting_mm_per_s": 1.18, "Vzz_1e21_V_per_m2": -13.6, "asymmetry": 0.52, "Vzz_axis": "at 13° to its shortest bond (to Pd)"}}}, "ground_state": {"method": "r²SCAN", "program": "dft", "energy_above_hull_meV_per_atom": 41, "magnetic_order": "none"}, "notes_on_the_results": {"notes": ["By Löwdin's projections, Sn's valence shell holds 1.38 s and 2.77 p electrons, of which the p orbital along the axis of Vzz holds 1.05 electrons, and the two across it 0.86 each on average. These counts move charge from anions to cations, so they compare only between sites with like neighbours, and to about 0.03 electron. In our tests an imbalance of under 0.2 electron followed the gradient poorly. In a few test crystals an s electron was worth about +3.6 mm/s of shift, and a p electron −0.4.", "The remaining notes are on the crystal's structure and ground state.", "Another structure of this formula, one from Alexandria in space group Immm, lies 26 meV per atom below the crystal."]}, "run_times": {"this_property": ["r²SCAN single point with electric field gradients, 2 runs (8 atoms): 20 s (1,260 k-points) and 38 s (2,730 k-points) on 16 vCPUs (AMD EPYC).", "r²SCAN single point (8 atoms, 616 k-points): 16 s on 16 vCPUs (AMD EPYC).", "Together these used 20 vCPU-minutes."]}}